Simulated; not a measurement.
{"formula": "Sc4Au2In5", "space_group": "P2/m", "property": "optical response and colour of a metal", "method": {"name": "r²SCAN", "program": "dft", "known_error": "In our tests on 21 metals, its reflectance near 633 nm missed the measured one by 4 percentage points in the median, but by 19 to 28 in copper, TiN and AuAl₂, and in an earlier test by 38 in VN."}, "notes": ["The spectrum is that of independent particles, without local fields or spin–orbit coupling. The free electrons' damping isn't calculated, but taken as 0.1 eV. The transitions between bands are smeared by 0.1 eV, and their lifetimes, which would smooth peaks and dips, are left out.", "A reflectance is a flat surface's at normal incidence, and the colour is that of its mirror reflection in daylight. They and ε are means over polarisations. The film is free-standing and has that mean ε, and the sunlight is AM1.5G. The sphere is far smaller than the wavelength, and a value for a range is a mean over photon energy. The dip is the lowest clear local minimum from 390 to 750 nm, and its place is only rough.", "The lowest plasmon is taken as the first energy at which ε₁ rises through zero with an ε₂ under 2, or under 5 if that zero is sharp. The strongest peak of energy loss can lie far higher. Over 8 eV ε₁ often grazes zero, so the plasmon can be many eV wide, and another zero could have counted. Its energy hasn't been tested against measurement."], "values": {"unscreened_plasma_energy_of_free_electrons_eV": 3.84, "least_unscreened_plasma_energy_over_polarisations_eV": 2.85, "polarisation_of_plasmon_and_onset": "in the direction in which the crystal conducts best", "lowest_plasmon_eV": 12.5, "interband_onset_eV": null, "reflectance_percent": {"450 nm": 48, "550 nm": 52, "633 nm": 56, "650 nm": 56}, "permittivity_at_633_nm": {"ε1": -3.5, "ε2": 18}, "dip_in_reflectance": {"wavelength_nm": 440, "reflectance_percent": 48}, "interband_ε2": {"0.5 eV": 83, "0.75 eV": 53, "1 eV": 38, "1.25 eV": 27, "1.5 eV": 21, "2 eV": 17, "3 eV": 14, "5 eV": 6.9}, "plasmonic_quality_−ε1/ε2_at_633_nm": 0.19, "colour_CIELAB": {"L*": 78, "a*": 1, "b*": 4, "C*": 4}, "sunlight_absorbed_by_an_opaque_piece_percent": 40, "daylight_through_a_10_nm_film_percent": 27, "width_of_hyperbolic_range_eV": 0.0, "absorption_of_a_small_sphere_in_water_um2_per_um3": {"400 to 700 nm": 17, "700 to 1350 nm": 5.5}, "mean_interband_ε2_from_800_to_2500_nm": 41}, "structure": {"cell": {"a": 7.602, "b": 3.364, "c": 9.453, "beta": 94.36}, "sites": [["Sc", "2m", 0.2761, 0, 0.5694], ["Sc", "2m", 0.3071, 0, 0.1365], ["Au", "2n", 0.4198, 0.5, 0.362], ["In", "1b", 0, 0.5, 0], ["In", "2n", 0.0366, 0.5, 0.3287], ["In", "2n", 0.3431, 0.5, 0.8604]], "relaxed_in": "r²SCAN", "starting_structure": "a calculated one from the Alexandria database"}, "ground_state": {"method": "r²SCAN", "program": "dft", "energy_above_hull_meV_per_atom": 27, "magnetic_order": "none"}, "notes_on_the_results": {"notes": ["The free electrons' plasma energy is 3.84 eV (5.0 along b, 3.3 at 25° from a and 2.9 at 20° from c). The plasmon is given for light polarised in the direction in which the crystal conducts best. That polarisation's ε₁ first rises through zero at 2.34 eV, but with an ε₂ of 11 that is too damped to count as a plasmon. The lowest zero that is sharp, or has little loss, is the plasmon at 12.50 eV.", "For light polarised in the direction in which the crystal conducts best, the ε₂ of the transitions between bands is already over 1 at 0.3 eV, the lowest energy that is looked at, so no onset is given. A clear window, in which it stays under 1 just above the plasmon, is looked for only where the plasmon lies under 5 eV.", "At 633 nm, depending on the polarisation, the reflectance runs from 52 to 62%, a contrast of 10 points.", "The absorption of a small sphere of it in water has no strong, clear peak between 0.5 and 5 eV, but rises to 77 μm² per μm³ by 5 eV. The sphere's plasmon needs ε₁ near −3.5 and a small ε₂.", "From 2.01 eV to 3.31 eV, ε₁ is negative for one polarisation and positive for another, and that is the widest of several such stretches. But to count as hyperbolic it has to be larger in size than ε₂ in both, and no such range is 0.05 eV wide. Within that stretch it comes nearest at 2.80 eV, where ε is −2.6 + 13i at 34° from c and 2.4 + 14i along b."]}, "run_times": {"this_property": ["r²SCAN single point with independent-particle optics (11 atoms, 264 k-points, 132-point k-mesh for the optics, 166 bands, k·p interpolation between the k-points): 42 s on 16 vCPUs (AMD EPYC)."]}}